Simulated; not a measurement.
{"formula": "Ba2SrGa2", "space_group": "Immm", "property": "orbital make-up of the electronic states", "method": {"name": "r²SCAN, with Löwdin's projections of the states", "program": "our DFT code", "known_error": "In our tests on 61 crystals, our DFT code and VASP agreed within 0.05 eV on a centre and 1 point on a share nine times in ten, but another choice of orbitals often changes a share by 10 to 60% of itself, and typically moves a centre by 0.1 eV, or by 0.3 for an early metal's d and 0.7 for a metal's p."}, "notes": ["Our DFT code projects the states on free atoms' orbitals, made orthogonal by Löwdin's method, and our own script averages over energy, so counts and shares are approximate.", "A shell's centre is the mean energy of the middle 80% of its filled states, over all its element's atoms, and its marks are the means around their 10% and 90% points. Its count includes its share of the bonds, so a formally empty shell has one too.", "Energies are from the Fermi level, and states are counted down to −17 eV. A shell may have gaps between its marks, so its centre is a mean and needn't be a level. Weight in a distant band can pull a mark far out, and the centre too.", "Densities of states are of both spins, and are converged to about 5%, except beside narrow peaks and in dips. Those at the Fermi level are averaged over about 0.1 eV, so beside a steep edge they take in its tail.", "The rest of the states lies in shells that aren't named, such as most elements' outer s, or in no orbital, as between the atoms. Most metals' empty p shells aren't projected on, so their neighbours' counts and shares take in part of that weight.", "The empty d shells of Ba and Sr are projected on for the shares, and not for the counts.", "The d shells of Ba and Sr are wide enough to take in part of the neighbours' states, so their weight at the Fermi level can be too high.", "These states are calculated without spin–orbit coupling, which would split Ba 5p."], "values": {"filled_shells": {"Ba 5p": {"electrons_per_atom": 6.0, "centre_eV": -14.12, "lower_mark_eV": -14.5, "upper_mark_eV": -13.9}, "Ga 4s": {"electrons_per_atom": 1.5, "centre_eV": -5.66, "lower_mark_eV": -6.9, "upper_mark_eV": -3.7}, "Ga 4p": {"electrons_per_atom": 3.1, "centre_eV": -1.22, "lower_mark_eV": -4.7, "upper_mark_eV": -0.3}}, "states_at_the_fermi_level_per_eV_per_atom": 0.55, "mean_states_per_eV_per_atom_in_ranges_from_the_fermi_level": {"−1.5 to 0 eV": 0.83, "−0.3 to 0 eV": 0.55, "0 to 0.3 eV": 0.71, "0 to 1.5 eV": 0.72}, "shares_at_the_fermi_level_percent": {"Ba 5d": 41, "Ga 4p": 34, "Sr 4d": 16, "Ga 4s": 1, "the rest": 8}, "states_at_the_fermi_level_per_eV_per_atom_of_its_element": {"Ba 5d": 0.57, "Sr 4d": 0.43, "Ga 4s": 0.013, "Ga 4p": 0.47}}, "structure": {"cell": {"a": 5.656, "b": 7.339, "c": 8.706}, "sites": [["Ba", "4i", 0, 0, 0.2867], ["Sr", "2b", 0, 0.5, 0.5], ["Ga", "4g", 0, 0.3273, 0]], "relaxed_in": "r²SCAN", "starting_structure": "a calculated one from the Alexandria database"}, "ground_state": {"method": "r²SCAN", "program": "our DFT code", "energy_above_hull_meV_per_atom": 57, "magnetic_order": "none"}, "notes_on_the_results": {"notes": ["Within 1.5 eV of the Fermi level the density of states, per eV and atom and averaged over about 0.1 eV, is highest (1.34) at the upper end of that range. Within 1.5 eV of the Fermi level it is lowest (0.34) at +1.15 eV."]}, "run_times": {"this_property": ["Our DFT code, r²SCAN single point with density of states, 2 runs (5 atoms, 8×8×8 k-mesh, 14×14×14 k-mesh for the density of states): 21 to 30 s each on 16 vCPUs (AMD EPYC).", "Of these, the runs added for the analysis of the shells (methods run: r²SCAN) used 5.6 vCPU-minutes.", "Of these, the runs added for the analysis of the Fermi level (methods run: r²SCAN) used 8.0 vCPU-minutes.", "A calculation may also rest on runs that weren't added for it."]}}